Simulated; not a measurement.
{"formula": "Zr2TiGa", "space_group": "P4/mmm", "property": "relaxed structure and formation energy", "method": {"name": "r²SCAN", "program": "dft", "known_error": "On alloys and other crystals with few anions or none in our tests, it missed measured formation enthalpies by 0.05 eV per atom and volumes by 1.5% on average. Its competing phases and elements may have used any of our builds. Put on one zero, their energies agreed within 0.13 meV per atom in nine of ten, but about one magnetic run in fifty ended in another state."}, "notes": ["A learned potential took the relaxation's first steps, and DFT finished it. No distortion of lower symmetry was looked for, except any that an order of spins or orbitals brings, so the crystal may be unstable against one.", "The hull is built from a list of measured and predicted phases of these elements, in the same method. Most of those were relaxed by a learned potential and then loosely by DFT, which in a few left the potential's cell as it was.", "In our tests the cohesive energies of 22 transition metals missed by 0.4 eV per atom on average, and a compound carries its elements' errors in proportion.", "The states at the Fermi level are averaged over about 0.1 eV.", "The formation energy is relative to ω-Zr (lower in r²SCAN than its usual form), ω-Ti (lower in r²SCAN than its usual form) and α-Ga.", "Our list of phases has no other structure of this formula, so none was compared."], "caution": "Some of these results are doubtful; see the notes after them.", "structure": {"cell": {"a": 4.5, "c": 3.863}, "sites": [["Zr", "2e", 0, 0.5, 0.5], ["Ti", "1a", 0, 0, 0], ["Ga", "1c", 0.5, 0.5, 0]], "relaxed_in": "r²SCAN", "before_relaxation": {"source": "a calculated one from the Alexandria database", "space_group": "P4/mmm", "cell": {"a": 4.304, "c": 4.163}, "sites": [["Zr", "2e", 0, 0.5, 0.5], ["Ti", "1a", 0, 0, 0], ["Ga", "1c", 0.5, 0.5, 0]]}}, "values": {"formation_energy_eV_per_atom": -0.336, "energy_above_hull_meV_per_atom": 66, "cohesive_energy_eV_per_atom": 5.06, "band_gap_eV": 0.0, "states_at_fermi_level_per_eV_per_atom": 0.43, "unenhanced_sommerfeld_coefficient_mJ_per_K2_per_mol_of_atoms": 1.01, "density_g_per_cm3": 6.37, "volume_Å3_per_atom": 19.56, "magnetic_order": "antiferromagnetic", "kind_of_order_is_decided_in_this_method": true, "net_moment_μB_per_formula_unit": 0.0, "dimensions_of_bonding": 3, "is_polar": false, "nearest_neighbours_Å": {"Zr–Ga": 2.97, "Zr–Ti": 2.97}, "neighbours": {"Zr": "4 Ti at 2.97 Å, 4 Ga at 2.97 Å and 4 Zr at 3.18 Å [cuboctahedron]", "Ti": "8 Zr at 2.97 Å and 4 Ga at 3.18 Å [cuboctahedron]", "Ga": "8 Zr at 2.97 Å and 4 Ti at 3.18 Å [cuboctahedron]"}, "shortest_distances_of_other_pairs_Å": {"Ti–Ti": 3.86, "Ga–Ga": 3.86}, "lowest_mixture_of_other_formulas": [{"formula": "ZrTiGa", "space_group": "P4/nmm", "share_of_atoms": 0.75, "formation_energy_eV_per_atom": -0.535, "structure_is_from": "Alexandria"}, {"formula": "Zr", "share_of_atoms": 0.25}], "energy_above_that_mixture_meV_per_atom": 66}, "notes_on_the_results": {"notes": ["Only some starts reach its moments, and DFT often gives such a metal moments that the real one lacks, so this one's may not be real."]}, "run_times": {"relaxation_and_ground_state": ["The learned potential PET-MAD, first guess at the structure, which DFT may not use (4 atoms): 10 s on 4 vCPUs (AMD EPYC).", "r²SCAN single point, 21 runs: from 5 s (4 atoms, 384 k-points, light settings) to 33 s (8 atoms, 576 k-points, spin-polarised) on 4 vCPUs (AMD EPYC), summing to 5.0 min.", "r²SCAN single point (8 atoms, 576 k-points, spin-polarised): 15 s on 16 vCPUs (Intel Xeon).", "r²SCAN relaxation, 3 runs (4 atoms, spin-polarised, 5 steps): from 14 s (490 k-points) to 22 s (448 k-points) on 4 vCPUs (AMD EPYC), summing to 51 s.", "r²SCAN relaxation, 4 runs: from 10 s (4 atoms, 2,662 k-points, 4 steps) to 20 s (8 atoms, 252 k-points, spin-polarised, 9 steps) on 16 vCPUs (AMD EPYC), summing to 58 s.", "r²SCAN single point with band energies (8 atoms, 576 k-points, bands at 160 k-points, spin-polarised): 20 s on 16 vCPUs (AMD EPYC).", "Together these used 49 vCPU-minutes."]}}